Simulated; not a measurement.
{"formula": "CaPd6Al12", "space_group": "R-3m", "property": "orbital make-up of the electronic states", "method": {"name": "r²SCAN, with Löwdin's projections of the states", "program": "our DFT code", "known_error": "In our tests on 61 crystals, our DFT code and VASP agreed within 0.05 eV on a centre and 1 point on a share nine times in ten, but another choice of orbitals often changes a share by 10 to 60% of itself, and typically moves a centre by 0.1 eV, or by 0.3 for an early metal's d and 0.7 for a metal's p."}, "notes": ["Our DFT code projects the states on free atoms' orbitals, made orthogonal by Löwdin's method, and our own script averages over energy, so counts and shares are approximate.", "A shell's centre is the mean energy of the middle 80% of its filled states, over all its element's atoms, and its marks are the means around their 10% and 90% points. Its count includes its share of the bonds, so a formally empty shell has one too.", "Energies are from the Fermi level, and states are counted down to −12 eV, or −17 for Al 3p. A shell may have gaps between its marks, so its centre is a mean and needn't be a level. Weight in a distant band can pull a mark far out, and the centre too.", "Densities of states are of both spins, and are converged to about 5%, except beside narrow peaks and in dips. Those at the Fermi level are averaged over about 0.1 eV, so beside a steep edge they take in its tail.", "The rest of the states lies in shells that aren't named, such as most elements' outer s, or in no orbital, as between the atoms. Most metals' empty p shells aren't projected on, so their neighbours' counts and shares take in part of that weight.", "The empty d shell of Ca is projected on for the shares, and not for the counts.", "The d shell of Ca is wide enough to take in part of the neighbours' states, so its weight at the Fermi level can be too high."], "structure": {"cell": {"a": 11.348, "c": 8.673}, "sites": [["Ca", "3a", 0, 0, 0], ["Pd", "18h", 0.1415, 0.8585, 0.5796], ["Al", "18g", 0.3838, 0, 0.5], ["Al", "18h", 0.0857, 0.9143, 0.3173]], "relaxed_in": "r²SCAN", "starting_structure": "a calculated one from the Alexandria database"}, "values": {"filled_shells": {"Pd 4d": {"electrons_per_atom": 9.3, "centre_eV": -4.43, "lower_mark_eV": -5.9, "upper_mark_eV": -2.9}, "Al 3p": {"electrons_per_atom": 2.2, "centre_eV": -3.71, "lower_mark_eV": -7.7, "upper_mark_eV": -0.7}}, "states_at_the_fermi_level_per_eV_per_atom": 0.22, "mean_states_per_eV_per_atom_in_ranges_from_the_fermi_level": {"−1.5 to 0 eV": 0.31, "−0.3 to 0 eV": 0.25, "0 to 0.3 eV": 0.22, "0 to 1.5 eV": 0.26}, "shares_at_the_fermi_level_percent": {"Al 3p": 59, "Pd 4d": 13, "Ca 3d": 3, "the rest": 25}, "states_at_the_fermi_level_per_eV_per_atom_of_its_element": {"Ca 3d": 0.11, "Pd 4d": 0.089, "Al 3p": 0.2}}, "ground_state": {"method": "r²SCAN", "program": "our DFT code", "energy_above_hull_meV_per_atom": 103, "magnetic_order": "none"}, "notes_on_the_results": {"notes": ["Within 1.5 eV of the Fermi level the density of states, per eV and atom and averaged over about 0.1 eV, is highest (0.40) at −1.30 eV. Within 1.5 eV of the Fermi level it is lowest (0.14) at +0.30 eV."]}, "run_times": {"this_property": ["Our DFT code, r²SCAN single point with density of states, 2 runs (19 atoms, 6×6×6 k-mesh, 10×10×10 k-mesh for the density of states): 25 to 46 s each on 16 vCPUs.", "Of these, the runs added for the analysis of the shells (methods run: r²SCAN) used 12 vCPU-minutes.", "Of these, the runs added for the analysis of the Fermi level (methods run: r²SCAN) used 6.7 vCPU-minutes.", "A calculation may also rest on runs that weren't added for it."]}}